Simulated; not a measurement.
{"formula": "Au2Al2Se3S", "space_group": "C2", "property": "refractive index and optical absorption", "method": {"name": "r²SCAN by independent particles, moved to HSE06's gap, without excitons, local fields, phonons or spin–orbit coupling", "program": "dft", "known_error": "In our tests on 54 crystals with direct gaps over 1.2 eV, it missed the refractive index measured below the gap by 3% on average, while Abbe numbers were about a quarter too high, and absorption near the edge was often only half the measured."}, "notes": ["If p, d or f levels of Au form a band edge, spin–orbit coupling mixes them, which can shrink the spread between polarisations.", "The onsets share the error of HSE06's gap. In our tests on 150 semiconductors to which it gave 1 to 4 eV, HSE06 missed the measured gap by 0.3 eV on average, and was up to about 1 eV too narrow in ionic ones.", "Coordinates of k are in the reciprocal axes of the conventional cell.", "The remaining notes are on the crystal's structure and ground state.", "The gap in r²SCAN is typically 20 to 30% too narrow, by our tests.", "With spin–orbit coupling a gap in r²SCAN is usually too narrow, so it needn't be nearer the real one than the gap without."], "caution": "Some of these results are doubtful; see the notes after them.", "structure": {"cell": {"a": 12.043, "b": 6.035, "c": 6.051, "beta": 120.71}, "sites": [["Au", "4c", 0.1336, 0, 0.7024], ["Al", "4c", 0.1249, 0.4893, 0.3547], ["Se", "2a", 0, 0.7211, 0], ["Se", "4c", 0.226, 0.1908, 0.2524], ["S", "2b", 0, 0.3138, 0.5]], "relaxed_in": "r²SCAN", "starting_structure": "a calculated one from the Open Quantum Materials Database"}, "values": {"refractive_index_at_long_wavelengths": 2.59, "electronic_permittivity": 6.7, "refractive_index_at_589_nm": 2.77, "refractive_index_at_589_nm_by_polarisation": {"at 16° from c": 2.73, "at 47° from a": 2.77, "along b": 2.81}, "birefringence_at_long_wavelengths": 0.085, "birefringence_at_589_nm": 0.075, "abbe_number": 11, "onset_of_direct_absorption_at_1_per_μm_eV": 3.13, "onset_above_band_gap_eV": 0.41, "onset_of_direct_absorption_at_10_per_μm_eV": 3.49, "direct_absorption_at_589_nm_per_μm": 0, "efficiency_of_an_ideal_solar_cell_0.5_μm_thick_by_direct_absorption_percent": 3.1}, "ground_state": {"method": "r²SCAN", "program": "dft", "energy_above_hull_meV_per_atom": 95, "magnetic_order": "none"}, "notes_on_the_results": {"notes": ["Every transition is moved up by 0.47 eV, which makes the least direct gap 3.02 eV, as in HSE06. The band gap in HSE06 is 2.72 eV, and without phonons nothing is absorbed between the two.", "The transition across r²SCAN's least direct gap, at a point near k = (0, 0.06, 0), is allowed: its Kane energy 2|p|²/m is 1.27 eV, as a mean over polarisations.", "Some polarisation reaches 1 per μm at 3.04 eV, and at 3.38 eV all of them do, a spread of 0.34 eV. The first polarisation lies perpendicular to the ab plane and the last along b, 90° apart.", "Up to 10 eV, the mean ε₂, smoothed by 0.1 eV, has a peak of 11 at 5.2 eV.", "Sunlight (AM1.5G) offers 3.8 mA/cm² above the band gap of 2.72 eV, of which a film 500 nm thick on a mirror, with no reflection at its front, absorbs 1.4 by direct transitions. With only the radiative loss of a perfect absorber with that gap, a film's efficiency would be 3.1%.", "Spin–orbit coupling, which is left out, narrows the least direct gap by 0.12 eV, and may move the onsets by as much.", "The remaining notes are on the crystal's structure and ground state.", "The crystal's relaxation moved far from the starting structure."]}, "run_times": {"this_property": ["HSE06 single point with band energies (8 atoms, 60 k-points, bands at 7 k-points): 13 s on 16 vCPUs (AMD EPYC).", "r²SCAN single point with independent-particle optics (8 atoms, 96 k-points, 48-point k-mesh for the optics, 85 bands, k·p interpolation between the k-points): 67 s on 4 vCPUs (Intel Xeon).", "r²SCAN single point with independent-particle optics (8 atoms, 96 k-points, 1 k-point for the optics, 17 empty bands): 32 s on 4 vCPUs (Intel Xeon).", "Together these used 10 vCPU-minutes."]}}